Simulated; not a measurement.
{"formula": "Rb2SnBr6", "space_group": "Fm-3m", "property": "relaxed structure and ground state", "method": {"name": "r²SCAN+D4", "program": "dft", "in_general": "The crystal is relaxed with density functional theory in a plane-wave PAW code, using r²SCAN+D4, with spin. That is r²SCAN, a meta-GGA functional, with the D4 correction for dispersion forces. DFT starts from a learned potential's guess (PET-MAD or PET-OMat) where that lies near the starting structure, and from the starting structure too where the guess goes far. A few collinear magnetic orders are tried wherever a moment survives, and the relaxation keeps the starting symmetry unless such an order lowers it. All this is at 0 K, for perfectly ordered crystals, without zero-point energy, spin–orbit coupling or a Hubbard U. D4 adds an attraction between pairs of atoms, whose strength goes by their elements, their numbers of neighbours and their estimated charges, and a term for triples. For many elements the pairs' strength can change abruptly with the number of neighbours, which put steps of up to 40 meV per atom in the energies of their measured crystals as we scaled the cells. Such steps turned up with Be, Na, Mg, K, Ca, Cr, Mn, Fe, Co, Ni, Rb, Sr, Tc, Ru, Pd, In, Sn, Cs, Ba, Eu, Re, Os, Tl and Pb, though seldom with some of them. Smaller ones, of up to about 7 meV per atom, also turned up with some of the other elements, most often Mo and W."}, "notes": ["The dispersion term of r²SCAN+D4 can change abruptly with an atom's number of neighbours. As we scaled measured crystals' cells, this put steps of up to 11 meV per atom in the energies of some with Rb, and of up to 7 meV per atom in the energies of some with Sn. We didn't check this crystal or its elements' references for such a step. One could make its cell and energy wrong."], "values": {"volume_Å3_per_atom": 33.78, "density_g_per_cm3": 4.2, "formation_energy_eV_per_atom": -1.389, "band_gap_eV": 1.63, "least_direct_gap_eV": 1.63, "magnetic_order": "none"}, "structure": {"cell": {"a": 10.674}, "sites": [["Rb", "8c", 0.25, 0.25, 0.25], ["Sn", "4a", 0, 0, 0], ["Br", "24e", 0.2453, 0, 0]], "relaxed_in": "r²SCAN+D4", "starting_structure": "a calculated one from the Materials Project", "before_relaxation": {"space_group": "Fm-3m", "cell": {"a": 10.782}, "sites": [["Rb", "8c", 0.25, 0.25, 0.25], ["Sn", "4a", 0, 0, 0], ["Br", "24e", 0.2432, 0, 0]]}}, "notes_on_the_results": {"notes": ["Relaxed Rb₂SnBr₆: space group Fm-3m, 9 atoms in the primitive cell, 33.78 Å³ per atom, 4.20 g/cm³", "Neighbours: Rb has 12 Br at 3.77 Å [RbBr₁₂ cuboctahedron]. Sn has 6 Br at 2.62 Å [SnBr₆ octahedron]. Br has 1 Sn at 2.62 Å and 4 Rb at 3.77 Å.", "Formation energy: −1.389 eV per atom, from bcc Rb (space group Im-3m), grey Sn (space group Fd-3m) and solid Br₂ (space group Cmce).", "Magnetism: no moments survive from a start with parallel spins.", "Band gap (r²SCAN+D4): 1.63 eV, direct, at Γ."]}, "run_times": {"this_calculation": ["r²SCAN+D4 single point, 2 runs (9 atoms): 4 s (3×3×3 k-mesh, spin-polarised) and 5 s (5×5×5 k-mesh) on 4 vCPUs (AMD EPYC).", "r²SCAN+D4 relaxation (9 atoms, 3×3×3 k-mesh, 5 steps): 9 s on 4 vCPUs (AMD EPYC).", "r²SCAN+D4 single point with band energies, 2 runs (9 atoms, 3×3×3 k-mesh): 5 s (bands at 20 k-points) and 6 s (bands at 2 k-points) on 4 vCPUs (AMD EPYC).", "Together these used 1.9 vCPU-minutes."]}}